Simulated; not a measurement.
{"formula": "CrSbS4", "space_group": "C2/m", "property": "one free layer's structure and bands, and the energy to peel it off the crystal", "method": {"name": "r²SCAN+rVV10, with HSE06 for the gap that is marked so", "program": "dft", "known_error": "Layers with moments or a Hubbard U are all but untested against measurement, and in our tests of r²SCAN+rVV10 on others its exfoliation energies lay within the wide scatter of measurements for three crystals and 35% under the one measurement for a fourth, the gaps of 11 monolayers were on average a fifth narrower than tunnelling spectra give on a substrate (which itself narrows them), and the ionisation energies of three dichalcogenides were within 0.15 eV of the usual values on a substrate, so that with the narrow gaps their affinities came out 0.4 to 0.6 eV too large, while wide-gap BN's ionisation energy was 1.5 eV too small. Those tests were all without HSE06."}, "notes": ["The gap is called direct or indirect in the zone of the layer's magnetic cell.", "X lies along the layer's a, and Y along its b.", "Here k is in the reciprocal vectors of the layer's cell.", "The layer's other figures leave out spin–orbit coupling.", "The free layer keeps the order of spins that it has within the crystal, and no other was tried.", "The shortest contact between the crystal's layers is S–S.", "The layer was relaxed with about 14 Å of vacuum between its images, keeping its symmetry, and wasn't tested for distortions or unstable vibrations. Its cell is converged to about 0.3% by its stress, with any steps made between relaxations in fixed cells.", "The space group and the ground state are the bulk crystal's, as are the sizes of the errors in the later notes, though their warnings about the method hold for the layer too.", "The remaining notes are on the crystal's structure and ground state.", "Without a U, the gap in r²SCAN+rVV10 of a compound with moments on an open d shell can be several times too narrow.", "r²SCAN+rVV10 can choose the wrong magnetic order, or give one to a crystal that really has none."], "caution": "Some of these results are doubtful; see the notes after them.", "structure": {"free_layer": {"layer_group_in_its_standard_setting": "p2/m11", "cell": {"a": 3.544, "b": 12.165, "gamma": 90.0}, "columns": ["element", "x", "y", "height_Å", "moment_within_its_sphere_μB"], "atoms": [["Cr", 0.0, 0.0, 0.0, -2.68], ["Cr", 0.0, 0.5, 0.0, 2.68], ["Sb", 0.5, 0.25, 0.0, 0.0], ["Sb", 0.5, 0.75, 0.0, 0.0], ["S", 0.0, 0.1589, -1.44, 0.05], ["S", 0.0, 0.6589, -1.44, -0.05], ["S", 0.5, 0.4208, -1.342, -0.08], ["S", 0.5, 0.9208, -1.342, 0.08], ["S", 0.5, 0.0792, 1.342, 0.08], ["S", 0.5, 0.5792, 1.342, -0.08], ["S", 0.0, 0.3411, 1.44, -0.05], ["S", 0.0, 0.8411, 1.44, 0.05]], "relaxed_in": "r²SCAN+rVV10"}, "bulk_crystal": {"cell": {"a": 13.066, "b": 3.55, "c": 6.092, "beta": 116.8}, "sites": [["Cr", "2a", 0, 0, 0], ["Sb", "2d", 0, 0.5, 0.5], ["S", "4i", 0.1233, 0, 0.8015], ["S", "4i", 0.3851, 0, 0.7304]], "relaxed_in": "r²SCAN+rVV10", "starting_structure": "a calculated one from the Open Quantum Materials Database"}}, "values": {"exfoliation_energy_meV_per_Å2": 17.2, "exfoliation_energy_meV_per_atom": 62, "exfoliation_energy_from_a_better_stacking_meV_per_Å2": 17.6, "layer_band_gap_eV": 0.78, "layer_gap_is_direct": false, "layer_least_direct_gap_eV": 1.3, "layer_valence_top_at": "a point near k = (0.15, 0.49)", "layer_conduction_bottom_at": "X", "layer_band_gap_hse06_eV": 1.19, "layer_band_gap_with_spin_orbit_eV": 0.78, "layer_ionisation_energy_eV": 6.68, "layer_electron_affinity_eV": 5.9, "layer_magnetic_order": "antiferromagnetic", "layer_thickness_between_outermost_nuclei_Å": 2.88, "layer_strain_when_freed_percent": -0.2, "layer_spacing_in_the_crystal_Å": 5.83, "shortest_contact_between_layers_Å": 3.57}, "ground_state": {"method": "r²SCAN+rVV10", "program": "dft", "energy_above_hull_meV_per_atom": 19, "magnetic_order": "antiferromagnetic"}, "notes_on_the_results": {"notes": ["By an estimate from runs of rigid layers, the crystal would gain 0.4 meV/Å² by sliding its layers to another stacking.", "Where the edges lie is less sure than the gap, since other valleys may come close.", "In HSE06, by the DFT code, at the same positions and without spin–orbit coupling, the layer's gap is 1.19 eV. The crystal's gap in HSE06 is 0.89 eV.", "In the DFT code's r²SCAN+rVV10, the layer's gap is 0.78 eV with spin–orbit coupling and 0.78 eV without. The run with the coupling was started with the spins along the layer's normal.", "The cell given is the layer's magnetic one, with 2 times the area of its chemical cell."]}, "run_times": {"this_property": ["r²SCAN+rVV10 single point, 10 runs (12 atoms, spin-polarised): from 9 s (27 k-points, cell with vacuum) to 15 s (189 k-points) on 16 vCPUs (AMD EPYC), summing to 2.1 min.", "r²SCAN+rVV10 relaxation in a fixed cell, 4 runs (12 atoms, 27 k-points, spin-polarised, cell with vacuum): from 13 s to 17 s (both of those: 4 steps) on 16 vCPUs (AMD EPYC), summing to 58 s.", "r²SCAN+rVV10 single point with band energies, 5 runs (12 atoms, spin-polarised, cell with vacuum): from 12 s (20 k-points, bands at 15 k-points) to 40 s (27 k-points, bands at 78 k-points) on 16 vCPUs (AMD EPYC), summing to 2.3 min.", "HSE06 single point with band energies (12 atoms, 10 k-points, bands at 4 k-points, spin-polarised, cell with vacuum): 30 s on 32 vCPUs (Intel Xeon).", "HSE06 single point with band energies, 2 runs (12 atoms, 36 k-points, bands at 1 k-point, spin-polarised): 20 to 24 s each on 16 vCPUs (AMD EPYC).", "PBEsol+U single point, 7 runs (12 atoms, spin-polarised): from 6 s (15 k-points) to 12 s (4 k-points, cell with vacuum) on 4 vCPUs (AMD EPYC), summing to 56 s.", "HSE06 single point (12 atoms, 10 k-points, spin-polarised, cell with vacuum): 24 s on 32 vCPUs (AMD EPYC).", "PBEsol+U search for the lowest filling of the orbitals (12 atoms, 15 k-points, spin-polarised, light settings): 7 s on 4 vCPUs (AMD EPYC).", "r²SCAN+rVV10+SOC single point with band energies (12 atoms, 20 k-points, bands at 15 k-points, cell with vacuum): 35 s on 16 vCPUs (AMD EPYC).", "Together these used 2.3 vCPU-hours."]}}